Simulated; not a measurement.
{"material": "amorphous Si₆₁Y₃₉ oxynitride with 27% N", "nominal_atomic_percent": {"N": 16.58, "O": 44.82, "Si": 23.55, "Y": 15.06}, "how_its_cells_were_made": "The learned potential PET-MAD-S 1.6 cooled 6 melts of about 101 atoms (starting temperature 3900 to 4400 K) at 85 to 97 K/ps, with its pressure corrected to DFT's, to 45% of their starting temperature, and then to 300 K in a few ps. VASP, in r²SCAN+rVV10 without spin, then relaxed each glass's atoms and volume at 0 K. Springs kept the hot anions from pairing. So fast a quench leaves more disorder than a real glass has, and the composition may really crystallise or unmix.", "cell": "Number 5 of 6. One cell's values scatter about the glass's.", "atoms_in_the_cell": {"N": 17, "O": 45, "Si": 24, "Y": 15}, "structure": {"method": "A learned potential's quench, last relaxed in r²SCAN+rVV10 by our DFT code.", "cubic_cell_side_angstrom": 10.822, "positions_angstrom": {"N": [[0.93, 6.29, 6.05], [3.12, 6.65, 4.84], [9.38, 2.75, 10.41], [2.47, 4.12, 2.93], [8.99, 0.06, 0.89], [8.29, 1.42, 7.34], [1.94, 5.89, 0.59], [6.27, 1.58, 4.76], [5.04, 3.34, 2.91], [0.08, 10.76, 6.78], [4.46, 8.98, 3.5], [4.26, 5.9, 9.43], [5.24, 8.06, 5.92], [7.86, 6.79, 5.97], [10.11, 8.1, 7.36], [6.81, 9.69, 0.84], [7.92, 9.7, 6.42]], "O": [[4.38, 0.2, 6.13], [0.37, 9.88, 9.26], [7.34, 3.62, 8.72], [9.68, 2.26, 2.38], [8.92, 5.42, 10.13], [6.05, 10.72, 8.18], [9.6, 4.84, 4.85], [8.24, 6.19, 1.68], [4.44, 0.14, 1.87], [1.22, 8.51, 4.34], [4.42, 6.81, 1.2], [6.85, 4.05, 0.24], [3.31, 10.64, 10.41], [10.46, 8.49, 2.13], [0.81, 6.13, 3.29], [9.52, 8.65, 4.71], [3.65, 2.48, 5.36], [0.96, 6.21, 8.65], [5.21, 5.49, 6.54], [7.42, 3.79, 3.28], [6.52, 7.02, 8.15], [2.64, 3.52, 9.56], [0.57, 3.0, 8.09], [4.78, 8.48, 9.5], [5.44, 6.31, 3.79], [2.96, 2.09, 1.29], [7.67, 3.96, 6.24], [9.69, 5.29, 7.33], [8.89, 8.17, 10.6], [0.26, 4.28, 1.51], [2.58, 4.16, 7.0], [2.44, 9.38, 1.76], [7.77, 10.31, 3.48], [8.41, 10.29, 9.16], [2.7, 1.45, 7.82], [2.58, 0.42, 3.68], [0.57, 2.17, 4.93], [5.64, 2.51, 7.21], [6.93, 1.48, 2.07], [4.19, 4.37, 0.72], [6.63, 6.82, 10.64], [2.1, 8.93, 7.47], [5.02, 1.78, 10.5], [10.77, 10.68, 3.59], [0.47, 1.16, 0.62]], "Si": [[3.68, 3.41, 1.99], [4.97, 1.72, 5.84], [0.5, 9.38, 7.68], [8.83, 8.29, 6.17], [8.16, 3.87, 10.15], [4.52, 7.54, 4.43], [8.19, 9.7, 10.69], [5.53, 7.04, 9.4], [1.49, 5.22, 2.09], [7.57, 10.69, 7.77], [3.36, 10.09, 2.88], [8.6, 5.26, 6.05], [10.67, 9.05, 3.6], [6.43, 2.46, 3.29], [3.94, 0.98, 0.52], [6.18, 6.82, 6.55], [1.5, 6.92, 4.6], [9.71, 1.64, 0.87], [10.8, 6.56, 7.41], [2.25, 2.97, 8.11], [7.55, 10.79, 1.95], [8.24, 6.71, 0.15], [7.29, 2.78, 7.29], [3.56, 5.87, 0.2]], "Y": [[4.72, 8.92, 0.84], [4.16, 4.55, 4.78], [2.99, 6.53, 7.27], [9.3, 0.44, 5.16], [6.08, 9.99, 4.91], [5.09, 3.61, 9.51], [0.61, 9.68, 0.64], [10.26, 1.08, 8.69], [1.08, 1.9, 2.78], [0.52, 4.01, 6.02], [2.03, 0.63, 5.77], [4.0, 10.25, 8.32], [0.58, 4.54, 10.1], [9.3, 4.55, 2.76], [6.09, 5.33, 1.97]]}}, "density": {"method": "The volume that VASP's r²SCAN+rVV10 gave after the learned potential's quench.", "known_error": "It was 4% from the measured density (root mean square) in 45 oxide glasses and dense films.", "g_per_cm3": 3.89}, "thermal_conductivity": {"method": "Calculated by the harmonic theory of Allen and Feldman, in r²SCAN+rVV10 without spin, by our plane-wave PAW DFT code. That relaxed the cell's atoms again at its volume, to 0.003 eV/Å, and found its force constants by perturbation theory, at 500 eV and Γ. They were interpolated to 4×4×4 wavevectors, with the long-ranged forces of the Born charges. A mode's diffusivity sums its couplings to the others by the heat flux, and we gave that sum's delta function a Gaussian's standard deviation of 1.4 meV, which is four spacings of the lower half of the modes. The modes have Bose–Einstein statistics, and the structure is frozen at every temperature. Anharmonicity, the long free paths of sound waves, any electrons' heat and a film's interfaces are left out.", "known_error": "It usually reads low, and it failed its check on films. For about 55 bulk oxide glasses at room temperature, it gave a median 0.8 of the measured value, and 0.65 to 1.1 for eight in ten. About a quarter of those were measured as diffusivities, which we multiplied by our own heat capacities. For 19 oxide and nitride films the median was 0.8 too, but that range was 0.5 to 1.6, and it predicted the changes between one laboratory's films no better than assuming none. In–Zn and In–Ga–Zn oxides read 0.45 to 0.75, and no oxide of Hf or Zr could be checked. Other temperatures are nearly unchecked, and the cold values can be much lower still, as Si₃N₄'s was at 100 K.", "at_300_k_w_per_m_k": 0.808, "along_x_y_and_z_at_300_k_w_per_m_k": [0.758, 0.858, 0.808], "by_temperature_w_per_m_k": {"100 K": 0.384, "150 K": 0.545, "200 K": 0.66, "250 K": 0.745, "300 K": 0.808, "400 K": 0.894, "500 K": 0.946, "600 K": 0.98}}, "dielectric_response": {"method": "Perturbation theory in r²SCAN+rVV10 by our DFT code, on a shifted 2×2×2 mesh, with the ions' part from the harmonic modes at Γ. One soft mode can dominate that part in a cell.", "known_error": "These weren't themselves checked against measurements. In 356 oxide cells both constants were a median 2% above those of a method in VASP, whose static constant erred by about 25% against measured oxides. That one was 1.6 to 1.8 times too high for five of nine films with much La or Zr, and only 0.4 to 0.6 of the four highest measured constants, those of Nb₂O₅, SrTa₂O₆, LaLuO₃ and a bismuth borate.", "electronic_dielectric_constant": 3.48, "static_dielectric_constant": 10.9, "mean_born_charges_e": {"N": -2.37, "O": -2.04, "Si": 3.2, "Y": 3.68}}, "run_times": ["r²SCAN+rVV10 relaxation, perturbation theory with a field and Allen–Feldman sums in our DFT code (101 atoms): 553 s on 16 vCPUs (AMD EPYC)."]}